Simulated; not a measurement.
{"material": "amorphous SiO₂/largely crystalline HfO₂ with an oxide layer of 75% Ta and 25% Zr", "family": "dipole layers between amorphous silica and largely crystalline hafnia", "design": {"dopant": "Zr", "codopant": "Ta", "share": 75}, "added_cations_1e14_per_cm2": {"Ta": 5.44, "Zr": 1.81}, "method": "Learned potentials made this structure. NEP89 quenched the two films, and PET-MAD relaxed them, and then, with every mass set to 25 u, melted the middle of the stack at 5000 K, held it at 3200 K for 4.5 ps, cooled it to 1400 K in 9 ps and then to 100 K, and relaxed it. r²SCAN at 500 eV (PAW, Γ point, dipole correction) then relaxed it for up to 12 steps, towards 0.12 eV/Å. Atoms tagged 0 stayed where the potentials put them, and those tagged 2 moved as one body. The undoped stacks' and crystalline oxides' values were calculated beforehand in the DFT code, with the same PAW files. A threshold shift is the vacuum step of a blank, which is the same stack with a layer of HfO₂, less this stack's.", "check_against_measurements": "This method missed its check: for six elements, differences between mean shifts were 0.32 V off, where 0.25 was allowed and predicting no change gives 0.44. That supports a large change's direction, and not its size. The other quantities are unchecked. No measured shift was compared for Zr.", "limits": "There is no silicon channel, gate metal or fixed charge, and the layer was put at the interface by hand. The potentials have no explicit long-range electrostatics. PET-MAD's energies favour large dipoles more than r²SCAN's do, so it probably exaggerates differences between layers. The slab's free faces can set its gap. The melt's height is fixed by an assumed volume for each oxide, which the added thickness mostly repeats.", "note": "This is one small glass. Its step scatters from glass to glass by 0.6 to 1.2 V, depending on the layer, so only the mean of many is a prediction. A state's shares are as the DFT code divides it among the atoms, and another division would give other shares.", "zero_of_the_shifts": "The blank only adds HfO₂ to HfO₂, which should shift nothing, yet its vacuum step lies 0.26 ± 0.05 V from that of the stack with no layer, for an unknown cause. So the zero of these shifts is unsure by about that much, and those from the blank were mostly more negative than the measured ones. This layer's mean shift is negative from the blank and positive from the stack with no layer, so the calculation doesn't show which way it moves a threshold.", "threshold_shift_of_all_cells_V": {"mean": -0.092, "standard_error": 0.071, "cells": 126, "mean_from_the_stack_with_no_layer": 0.18}, "r2SCAN": {"vacuum_step_hafnia_less_silica_eV": -0.771, "slab_gap_eV": 3.289, "highest_filled_state_shares": {"O": 0.96, "Si": 0.0, "Hf": 0.04, "Ta": 0.0, "Zr": 0.0}, "lowest_empty_state_shares": {"O": 0.33, "Si": 0.02, "Hf": 0.06, "Ta": 0.57, "Zr": 0.02}, "threshold_shift_V": -1.228, "largest_force_left_eV_per_angstrom": 0.111, "dopants": {"Ta": {"effective_coordination_number": 4.88, "oxygen_bond_angstrom": 1.938, "share_of_its_oxygens_on_Si": 0.26, "share_of_its_oxygens_on_Hf": 0.74}, "Zr": {"effective_coordination_number": 6.07, "oxygen_bond_angstrom": 2.138, "share_of_its_oxygens_on_Si": 0.18, "share_of_its_oxygens_on_Hf": 0.73}}, "Si_O_Si_bridges": 41, "oxygens_on_one_Si": 14, "O_O_bonds": 0}, "HSE06_on_that_structure": {"vacuum_step_hafnia_less_silica_eV": -0.816, "slab_gap_eV": 4.37}, "structure_from_the_learned_potentials": {"cell_angstrom": [10.5, 10.5, 29.0], "elements": "O O O O Si O O Si O O O Si O O Si O O Si O O O O O O O O O O Si O Si O Si O O Si O Si O O O O Si O Si O O Si O O Si Si Si O O Si O O O O O Si Si O Si Si O Si Si Si O O O O O O O O O O O Hf Hf O Hf Hf O O O O O O O O O O O O O Hf O Hf O Hf O O O Hf O O O O Hf O O O O O Hf O Hf O Hf Hf Hf Hf Hf Hf Hf Hf O O O Hf Hf O O Hf O O O Hf O Hf O O Ta O O O O O Ta O Ta O O Ta O O O Zr O O Ta Zr O O O Ta O", "tags": "101111010100111100110011010010011000100010010101010101110000000101001001112111112221212111222121222222121211122211112212112111112122122222221112111111111111111111111111111", "positions_angstrom": [[1.113, 2.049, 9.53], [8.316, 8.392, 5.189], [3.673, 6.505, 13.089], [1.465, 1.519, 12.061], [0.363, 1.962, 10.977], [1.178, 7.202, 13.466], [6.318, 6.711, 5.011], [4.417, 3.638, 10.033], [1.421, 1.264, 5.265], [6.179, 0.502, 10.367], [6.534, 1.057, 5.69], [5.37, 5.598, 5.702], [3.778, 9.993, 9.848], [4.337, 4.882, 9.053], [9.974, 9.795, 10.401], [0.05, 3.493, 11.617], [9.181, 1.003, 5.331], [1.27, 0.757, 8.562], [10.405, 8.929, 11.722], [7.387, 10.234, 12.68], [0.269, 9.429, 5.465], [5.67, 9.144, 5.497], [2.257, 8.112, 11.119], [3.467, 7.454, 8.928], [2.613, 5.385, 7.306], [4.873, 8.665, 13.757], [7.86, 4.992, 7.867], [8.038, 2.604, 7.047], [4.956, 7.398, 12.666], [3.978, 0.631, 5.466], [2.709, 4.539, 5.921], [9.558, 5.815, 10.139], [3.57, 8.416, 10.232], [3.137, 3.019, 6.219], [5.168, 0.045, 7.763], [8.206, 8.943, 8.09], [0.834, 9.944, 9.455], [0.126, 0.5, 5.848], [1.202, 4.577, 5.329], [2.591, 0.856, 7.635], [3.086, 3.702, 10.94], [9.595, 8.329, 7.511], [6.825, 8.054, 5.772], [4.832, 8.018, 11.176], [2.78, 1.459, 6.134], [4.495, 2.146, 9.344], [8.992, 4.563, 5.527], [1.3, 8.418, 12.381], [10.44, 6.802, 5.537], [6.874, 2.215, 12.52], [10.389, 5.257, 6.01], [8.05, 9.761, 14.106], [3.793, 6.082, 8.146], [9.672, 0.85, 10.875], [8.965, 3.598, 9.688], [6.372, 0.753, 11.974], [3.939, 5.173, 5.034], [8.042, 10.459, 7.524], [7.034, 8.044, 7.401], [0.086, 0.824, 7.46], [4.993, 6.322, 7.103], [9.786, 8.22, 5.896], [7.77, 4.099, 6.517], [8.648, 9.141, 9.671], [9.235, 4.966, 8.736], [4.91, 0.563, 9.299], [6.305, 4.276, 5.859], [5.329, 0.082, 6.14], [9.282, 4.44, 11.075], [7.97, 1.132, 6.412], [10.423, 5.112, 7.644], [4.614, 4.67, 18.035], [5.58, 9.879, 17.668], [10.041, 4.69, 18.004], [5.678, 6.784, 23.935], [5.419, 2.412, 15.847], [2.056, 0.509, 19.364], [1.654, 3.23, 19.869], [8.542, 7.149, 17.675], [4.397, 3.145, 20.315], [8.441, 1.532, 22.173], [1.721, 8.529, 23.561], [4.307, 10.281, 22.462], [5.715, 3.998, 10.935], [9.554, 3.282, 22.462], [5.933, 5.426, 16.654], [5.719, 5.027, 21.979], [1.334, 6.108, 16.155], [7.412, 4.432, 17.434], [7.065, 1.785, 18.772], [8.12, 6.778, 23.988], [2.868, 10.28, 23.986], [3.192, 5.031, 22.174], [2.547, 3.082, 17.056], [0.427, 6.782, 23.933], [2.059, 4.365, 14.173], [5.678, 3.28, 23.937], [0.47, 8.528, 21.976], [2.868, 3.28, 23.989], [1.72, 5.03, 23.561], [8.119, 10.28, 23.986], [6.973, 8.529, 23.563], [3.343, 8.7, 18.386], [1.721, 1.528, 23.562], [9.557, 3.305, 20.186], [0.469, 5.031, 21.975], [10.267, 1.851, 18.046], [3.046, 0.081, 17.756], [4.508, 7.008, 20.271], [3.191, 1.531, 22.173], [8.443, 8.529, 22.172], [8.44, 5.031, 22.171], [8.604, 3.06, 18.197], [4.28, 1.718, 18.258], [9.82, 6.686, 20.232], [5.413, 7.238, 17.668], [8.119, 3.282, 23.989], [5.719, 1.522, 21.98], [0.396, 4.951, 19.912], [0.468, 1.521, 21.977], [2.471, 3.107, 12.654], [9.737, 10.263, 20.251], [6.971, 1.528, 23.564], [9.139, 8.482, 19.241], [0.459, 1.405, 19.893], [2.432, 7.067, 17.693], [3.697, 3.243, 15.447], [7.841, 6.323, 13.969], [4.306, 3.281, 22.466], [5.465, 1.499, 19.902], [2.868, 6.78, 23.987], [5.719, 8.528, 21.979], [4.75, 10.165, 20.23], [9.557, 10.281, 22.46], [6.971, 5.03, 23.564], [3.191, 8.53, 22.172], [0.428, 3.282, 23.931], [4.306, 6.782, 22.463], [5.679, 10.281, 23.935], [0.427, 10.28, 23.933], [8.308, 1.842, 16.509], [10.008, 0.446, 16.505], [9.286, 5.809, 15.248], [9.557, 6.781, 22.46], [2.201, 5.444, 18.906], [0.556, 7.624, 17.977], [3.258, 3.623, 18.754], [6.731, 4.585, 14.543], [3.334, 7.59, 15.809], [9.365, 0.019, 14.63], [4.838, 0.593, 12.572], [8.269, 4.772, 12.303], [9.921, 6.242, 16.931], [8.347, 8.201, 13.848], [2.506, 6.234, 14.569], [2.111, 9.565, 13.26], [6.518, 6.999, 15.404], [5.322, 8.385, 19.438], [2.95, 1.704, 14.204], [4.111, 5.188, 15.526], [7.18, 8.457, 19.607], [5.337, 8.541, 16.022], [4.475, 3.524, 13.305], [6.871, 9.995, 15.305], [6.228, 3.97, 12.778], [6.484, 1.042, 16.745], [6.193, 6.353, 12.657], [9.125, 9.704, 17.619], [4.07, 10.295, 15.676], [3.64, 10.424, 13.856], [1.457, 0.036, 16.613]]}, "structure_after_r2SCAN": {"cell_angstrom": [10.5, 10.5, 29.0], "elements": "O O O O Si O O Si O O O Si O O Si O O Si O O O O O O O O O O Si O Si O Si O O Si O Si O O O O Si O Si O O Si O O Si Si Si O O Si O O O O O Si Si O Si Si O Si Si Si O O O O O O O O O O O Hf Hf O Hf Hf O O O O O O O O O O O O O Hf O Hf O Hf O O O Hf O O O O Hf O O O O O Hf O Hf O Hf Hf Hf Hf Hf Hf Hf Hf O O O Hf Hf O O Hf O O O Hf O Hf O O Ta O O O O O Ta O Ta O O Ta O O O Zr O O Ta Zr O O O Ta O", "tags": "101111010100111100110011010010011000100010010101010101110000000101001001112111112221212111222121222222121211122211112212112111112122122222221112111111111111111111111111111", "positions_angstrom": [[1.1, 2.033, 9.528], [8.316, 8.392, 5.189], [3.663, 6.277, 12.861], [1.477, 1.348, 12.01], [0.363, 1.866, 10.977], [1.227, 7.043, 13.39], [6.318, 6.711, 5.011], [4.412, 3.606, 10.016], [1.421, 1.264, 5.265], [6.204, 0.46, 10.271], [6.534, 1.057, 5.69], [5.37, 5.598, 5.702], [3.806, 9.953, 9.865], [4.317, 4.895, 9.085], [10.002, 9.724, 10.389], [0.034, 3.374, 11.598], [9.181, 1.003, 5.331], [1.27, 0.757, 8.562], [10.461, 8.832, 11.683], [7.386, 10.017, 12.483], [0.269, 9.429, 5.465], [5.67, 9.144, 5.497], [2.303, 8.022, 11.066], [3.469, 7.479, 8.856], [2.613, 5.385, 7.306], [4.914, 8.402, 13.668], [7.86, 4.992, 7.867], [8.038, 2.604, 7.047], [4.984, 7.162, 12.554], [3.978, 0.631, 5.466], [2.709, 4.539, 5.921], [9.594, 5.755, 10.155], [3.617, 8.362, 10.205], [3.137, 3.019, 6.219], [5.168, 0.045, 7.763], [8.206, 8.943, 8.09], [0.851, 9.921, 9.431], [0.126, 0.5, 5.848], [1.202, 4.577, 5.329], [2.591, 0.856, 7.635], [3.099, 3.598, 10.941], [9.595, 8.329, 7.511], [6.825, 8.054, 5.772], [4.899, 7.859, 11.082], [2.78, 1.459, 6.134], [4.484, 2.125, 9.301], [8.992, 4.563, 5.527], [1.348, 8.29, 12.339], [10.44, 6.802, 5.537], [6.938, 2.05, 12.412], [10.389, 5.257, 6.01], [7.992, 9.511, 13.913], [3.793, 6.082, 8.146], [9.665, 0.768, 10.862], [8.967, 3.564, 9.628], [6.399, 0.61, 11.877], [3.939, 5.173, 5.034], [8.042, 10.459, 7.524], [7.034, 8.044, 7.401], [0.086, 0.824, 7.46], [4.993, 6.322, 7.103], [9.786, 8.22, 5.896], [7.77, 4.099, 6.517], [8.659, 9.091, 9.667], [9.235, 4.966, 8.736], [4.897, 0.546, 9.28], [6.305, 4.276, 5.859], [5.329, 0.082, 6.14], [9.318, 4.341, 11.035], [7.97, 1.132, 6.412], [10.423, 5.112, 7.644], [4.312, 4.053, 17.438], [5.922, 9.263, 17.544], [10.078, 4.222, 17.749], [5.542, 6.265, 23.699], [5.413, 2.207, 15.696], [1.977, 0.056, 19.137], [1.545, 2.693, 19.695], [8.756, 6.658, 17.471], [4.317, 2.651, 20.033], [8.305, 1.013, 21.936], [1.585, 8.01, 23.325], [4.171, 9.762, 22.226], [5.738, 3.903, 10.896], [9.419, 2.764, 22.226], [5.975, 5.008, 16.397], [5.583, 4.508, 21.743], [1.698, 5.54, 16.167], [7.286, 4.039, 17.445], [7.084, 1.346, 18.656], [7.984, 6.26, 23.751], [2.732, 9.761, 23.75], [3.056, 4.512, 21.937], [2.48, 2.247, 16.991], [0.292, 6.263, 23.697], [2.095, 4.098, 14.068], [5.542, 2.761, 23.7], [0.335, 8.009, 21.74], [2.733, 2.761, 23.753], [1.584, 4.511, 23.325], [7.984, 9.761, 23.749], [6.837, 8.01, 23.326], [3.452, 8.469, 17.985], [1.585, 1.009, 23.325], [9.481, 2.827, 19.966], [0.333, 4.512, 21.739], [10.208, 1.395, 17.83], [2.84, -0.192, 17.42], [4.184, 6.647, 19.844], [3.056, 1.012, 21.936], [8.307, 8.01, 21.936], [8.304, 4.512, 21.935], [8.547, 2.641, 17.999], [4.463, 1.076, 17.967], [9.734, 6.164, 20.027], [5.18, 6.678, 17.454], [7.984, 2.763, 23.753], [5.583, 1.003, 21.743], [0.335, 4.468, 19.695], [0.332, 1.002, 21.741], [2.592, 2.846, 12.636], [9.614, 9.771, 20.046], [6.836, 1.009, 23.327], [9.107, 7.955, 19.055], [0.334, 0.886, 19.666], [2.817, 6.57, 17.669], [3.675, 3.046, 15.501], [7.984, 6.087, 13.92], [4.17, 2.762, 22.229], [5.468, 1.022, 19.686], [2.733, 6.261, 23.75], [5.584, 8.009, 21.743], [4.745, 9.695, 20.046], [9.421, 9.762, 22.224], [6.836, 4.511, 23.327], [3.056, 8.011, 21.936], [0.292, 2.763, 23.695], [4.171, 6.263, 22.226], [5.543, 9.762, 23.699], [0.292, 9.762, 23.697], [8.177, 1.435, 16.352], [9.907, 0.032, 16.299], [9.605, 5.655, 15.016], [9.421, 6.262, 22.224], [2.232, 4.87, 18.838], [0.84, 7.083, 17.906], [3.098, 3.102, 18.599], [6.875, 4.332, 14.503], [3.335, 7.33, 15.621], [9.315, -0.239, 14.397], [4.878, 0.408, 12.502], [8.301, 4.634, 12.258], [10.227, 5.853, 16.773], [8.305, 7.959, 13.632], [2.581, 5.999, 14.414], [2.188, 9.412, 13.216], [6.696, 6.702, 15.412], [5.3, 7.998, 19.232], [3.04, 1.451, 14.203], [4.236, 4.98, 15.176], [7.146, 7.801, 19.42], [5.355, 8.156, 15.92], [4.562, 3.256, 13.254], [6.831, 9.714, 15.098], [6.262, 3.789, 12.729], [6.324, 0.673, 16.592], [6.208, 6.11, 12.673], [9.233, 9.172, 17.422], [4.241, 10.053, 15.652], [3.74, 10.205, 13.827], [1.35, -0.358, 16.197]]}, "run_times": ["melt and quench of 2 cells with the learned potential PET-MAD, 64 runs (171 atoms): 2,105 to 7,622 s each on 4 vCPUs (AMD EPYC, Intel Xeon).", "r²SCAN relaxation, 127 runs (171 atoms): 131 to 678 s each on 16 vCPUs (AMD EPYC, Intel Xeon).", "HSE06 single point, 4 runs (171 atoms): 549 to 724 s each on 16 vCPUs (AMD EPYC)."]}